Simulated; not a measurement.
{"material": "amorphous Be₀.₇Hf₀.₃O₁.₃ on GaN", "family": "amorphous insulators on GaN and silicon carbide", "design": {"channel": "GaN", "host": "Be", "guest": "Hf", "share": 0.3, "nitrogen": 0}, "what": "one cell of amorphous Be₀.₇Hf₀.₃O₁.₃", "formula": "Be38Hf16O70", "method": "Quenched from the melt with the learned potential PET-MAD, which also gave the vibrations, and relaxed with its cell in r²SCAN (our DFT code). The gap with vibrations is from one snapshot, so its difference from the gap at rest is noisy. A gap is at Γ. It passes over one filled level for every 20 anions, and up to as many empty ones that are spread over fewer than ten atoms. The optical permittivity is from r²SCAN in VASP.", "check_against_measurements": {"summary": "Barriers for holes were compared with 18 photoemission values from three groups, mostly of simple oxides on GaN. A change of insulator within one group's values was 0.63 eV off, against 1.03 eV for predicting no change, but among the metal oxides alone it was hardly better than predicting no change. Barriers for electrons failed the same check (1.6 eV off, no better than no change), and oxynitrides, the interface's own dipole and the other properties are unchecked.", "properties": {"barrier for holes": {"bar": "missed, with an error in a change of 0.63 eV, where 0.5 was allowed and predicting no change gives 1.03", "least_change_taken_as_resolved": "0.65 eV"}}, "failed": {"barrier for electrons": "an error in a change of 1.63 eV, against a bar of 0.50 and 1.60 for predicting no change"}}, "known_limit": "Against 12 measured cases on GaN and SiC, ten of this method's conduction edges were within about 0.8 eV, as often high as low. MgO's was about 3 eV too low, and that of an oxide of Al and Ti 1.5 eV too high. So a change in the barrier for electrons between insulators was no better than predicting none.", "caveats": ["By our own rule, a cell is partly crystallised if its cations' strongest Bragg peak is over half a perfect crystal's. Glassy ones have 0.15 to 0.4 of it, and some lie between.", "The hybrid's gaps of these glasses can miss those of real films by about 2 eV either way. Silica's is 9.9 eV against a measured 8.9 (Afanas'ev and Stesmans, 2000), and MgO's barriers on GaN are 2.3 eV for holes and 0.1 for electrons, against a measured 1.2 and 2.8 (Supardan and colleagues, 2019)."], "quench_ps": 15.0, "partly_crystallised": false, "density_g_cm3": 5.404, "optical_permittivity_zz": 3.2, "gap_ev": {"r2scan": 4.994, "hse06": 6.131, "dielectric_dependent_pbe0": 7.5, "dielectric_dependent_pbe0_with_vibrations": 7.082}, "cations": {"Be": {"anions_around": 3.526, "median_bond_angstrom": 1.595}, "Hf": {"anions_around": 6.312, "median_bond_angstrom": 2.101}}, "largest_force_left_ev_angstrom": 0.037, "structure_from_learned_potential": {"lattice_angstrom": [[10.99, 0.0, 0.0], [0.0, 10.99, 0.0], [0.0, 0.0, 10.99]], "sites_fractional": [["O", 0.8254, 0.9865, 0.6423], ["Hf", 0.8717, 0.1556, 0.6857], ["O", 0.0685, 0.9343, 0.9453], ["Be", 0.4804, 0.998, 0.5436], ["Hf", 0.4744, 0.0153, 0.8636], ["Be", 0.4466, 0.6816, 0.5365], ["Be", 0.1102, 0.853, 0.6286], ["O", 0.6539, 0.5503, 0.6754], ["O", 0.3484, 0.5855, 0.2119], ["O", 0.5438, 0.1951, 0.8515], ["Be", 0.6961, 0.4872, 0.5525], ["Be", 0.056, 0.1639, 0.1894], ["Hf", 0.8192, 0.9793, 0.0029], ["Be", 0.1125, 0.7234, 0.4062], ["O", 0.8188, 0.5504, 0.0443], ["O", 0.6725, 0.4984, 0.4057], ["Be", 0.3639, 0.3217, 0.3663], ["O", 0.8201, 0.3315, 0.7495], ["Be", 0.3975, 0.8344, 0.7317], ["O", 0.0915, 0.535, 0.1855], ["O", 0.2179, 0.5114, 0.6807], ["Be", 0.3888, 0.1034, 0.2597], ["Be", 0.7994, 0.1606, 0.4043], ["Hf", 0.0978, 0.8557, 0.1171], ["Be", 0.3505, 0.6985, 0.1315], ["Be", 0.791, 0.6254, 0.6539], ["Be", 0.3648, 0.2071, 0.5562], ["Hf", 0.2085, 0.9484, 0.3759], ["O", 0.695, 0.8368, 0.0885], ["O", 0.8697, 0.6408, 0.2976], ["O", 0.4275, 0.9669, 0.6886], ["O", 0.3069, 0.1923, 0.3254], ["Be", 0.9731, 0.4952, 0.4972], ["O", 0.7561, 0.7599, 0.6145], ["O", 0.0387, 0.5128, 0.9331], ["O", 0.9904, 0.709, 0.0513], ["O", 0.3701, 0.5888, 0.4642], ["Be", 0.6163, 0.3648, 0.4207], ["O", 0.6088, 0.9348, 0.5504], ["O", 0.9211, 0.1285, 0.1115], ["O", 0.1456, 0.8151, 0.5014], ["O", 0.9053, 0.8906, 0.1501], ["Be", 0.1366, 0.1281, 0.5882], ["Be", 0.5752, 0.0765, 0.1136], ["Be", 1.0, 0.5444, 0.3007], ["Be", 0.8131, 0.5357, 0.3895], ["O", 0.2424, 0.4046, 0.3185], ["Hf", 0.5226, 0.5952, 0.8016], ["O", 0.8709, 0.0996, 0.8719], ["O", 0.8757, 0.6068, 0.7769], ["O", 0.6399, 0.9478, 0.8077], ["O", 0.3391, 0.9707, 0.2331], ["O", 0.4663, 0.7752, 0.1303], ["O", 0.4937, 0.3743, 0.0564], ["Hf", 0.4071, 0.2999, 0.9243], ["Be", 0.2894, 0.7519, 0.9214], ["O", 0.7012, 0.101, 0.0642], ["Be", 0.1904, 0.2698, 0.2775], ["Be", 0.9357, 0.1935, 0.9658], ["Hf", 0.1492, 0.0628, 0.8377], ["O", 0.8413, 0.5404, 0.5439], ["O", 0.5005, 0.3765, 0.3313], ["O", 0.3421, 0.3362, 0.5125], ["O", 0.0509, 0.1363, 0.6979], ["O", 0.4596, 0.4123, 0.7887], ["O", 0.5187, 0.1401, 0.2206], ["Be", 0.6012, 0.2409, 0.2705], ["O", 0.0602, 0.3841, 0.5282], ["O", 0.6797, 0.1554, 0.6565], ["O", 0.0701, 0.2098, 0.9254], ["O", 0.3471, 0.9541, 0.4891], ["O", 0.0974, 0.0577, 0.4744], ["O", 0.2418, 0.3738, 0.9462], ["Be", 0.9891, 0.1227, 0.4087], ["O", 0.4438, 0.7116, 0.6765], ["O", 0.6717, 0.222, 0.399], ["O", 0.3725, 0.8541, 0.8683], ["Be", 0.9825, 0.3191, 0.4216], ["Be", 0.6798, 0.9979, 0.6607], ["O", 0.4835, 0.1424, 0.5306], ["O", 0.8736, 0.0624, 0.34], ["Be", 0.4209, 0.9084, 0.1384], ["O", 0.3154, 0.1262, 0.8963], ["O", 0.163, 0.7095, 0.8479], ["O", 0.6293, 0.5939, 0.1807], ["O", 0.8458, 0.3077, 0.0002], ["Hf", 0.8626, 0.4525, 0.8862], ["Be", 0.6092, 0.1993, 0.5333], ["Be", 0.7892, 0.2154, 0.1044], ["O", 0.3654, 0.6134, 0.9058], ["Be", 0.9314, 0.0151, 0.2237], ["Be", 0.5774, 0.773, 0.0455], ["Be", 0.6891, 0.8227, 0.8492], ["Be", 0.2275, 0.5109, 0.2283], ["O", 0.5574, 0.7124, 0.4528], ["O", 0.4913, 0.989, 0.0438], ["O", 0.0773, 0.5896, 0.4259], ["Hf", 0.2231, 0.4694, 0.507], ["Be", 0.8582, 0.8535, 0.6377], ["O", 0.1942, 0.9356, 0.7027], ["O", 0.0854, 0.0163, 0.2214], ["Be", 0.0369, 0.5726, 0.0648], ["O", 0.6155, 0.3551, 0.5664], ["O", 0.6029, 0.7216, 0.907], ["Hf", 0.9824, 0.7379, 0.8479], ["Hf", 0.6322, 0.3243, 0.7454], ["O", 0.1604, 0.245, 0.1383], ["Be", 0.3007, 0.9984, 0.6248], ["Hf", 0.5057, 0.5751, 0.3277], ["O", 0.141, 0.7911, 0.2845], ["O", 0.7055, 0.3011, 0.1875], ["Hf", 0.6595, 0.4409, 0.0845], ["Be", 0.6433, 0.8015, 0.5322], ["O", 0.8964, 0.2112, 0.4995], ["O", 0.2679, 0.1399, 0.6299], ["Be", 0.1535, 0.2817, 0.0095], ["Hf", 0.8146, 0.707, 0.1417], ["Hf", 0.2119, 0.5303, 0.8504], ["O", 0.0491, 0.2302, 0.3252], ["O", 0.9192, 0.4373, 0.362], ["O", 0.9866, 0.8142, 0.684], ["O", 0.2477, 0.7657, 0.0604], ["O", 0.8265, 0.8308, 0.8883], ["O", 0.6679, 0.453, 0.8927]]}, "structure_after_r2scan": {"lattice_angstrom": [[11.028, -0.125, 0.059], [-0.125, 10.92, 0.165], [0.059, 0.165, 11.023]], "sites_fractional": [["O", 0.823, 0.9878, 0.6473], ["Hf", 0.872, 0.1576, 0.6881], ["O", 0.0735, 0.9314, 0.9422], ["Be", 0.4823, 0.0019, 0.5447], ["Hf", 0.4784, 0.0127, 0.8663], ["Be", 0.4449, 0.6899, 0.5338], ["Be", 0.1104, 0.8532, 0.6279], ["O", 0.6547, 0.5482, 0.6752], ["O", 0.3415, 0.5837, 0.211], ["O", 0.5452, 0.1961, 0.8509], ["Be", 0.6939, 0.4924, 0.5475], ["Be", 0.0539, 0.164, 0.1896], ["Hf", 0.8141, 0.9792, 0.0067], ["Be", 0.1137, 0.723, 0.4054], ["O", 0.8165, 0.5464, 0.0431], ["O", 0.6708, 0.5089, 0.3985], ["Be", 0.36, 0.3281, 0.3661], ["O", 0.8207, 0.3325, 0.7482], ["Be", 0.4002, 0.8365, 0.7315], ["O", 0.089, 0.5322, 0.1842], ["O", 0.2134, 0.5125, 0.6788], ["Be", 0.3924, 0.1065, 0.2639], ["Be", 0.8004, 0.1545, 0.4079], ["Hf", 0.0997, 0.8574, 0.1168], ["Be", 0.3428, 0.7039, 0.1398], ["Be", 0.7941, 0.6261, 0.6504], ["Be", 0.3658, 0.2095, 0.5557], ["Hf", 0.2094, 0.9502, 0.3772], ["O", 0.6906, 0.8344, 0.0913], ["O", 0.871, 0.639, 0.289], ["O", 0.4305, 0.9724, 0.6897], ["O", 0.3087, 0.1952, 0.324], ["Be", 0.9699, 0.4921, 0.4948], ["O", 0.7608, 0.7606, 0.6033], ["O", 0.0368, 0.5137, 0.9337], ["O", 0.995, 0.7082, 0.0522], ["O", 0.3645, 0.5995, 0.4618], ["Be", 0.6087, 0.3758, 0.414], ["O", 0.6098, 0.9382, 0.5524], ["O", 0.9204, 0.125, 0.1129], ["O", 0.1424, 0.8132, 0.5016], ["O", 0.9062, 0.8886, 0.1494], ["Be", 0.1365, 0.1271, 0.587], ["Be", 0.5738, 0.0777, 0.1132], ["Be", 0.9985, 0.5447, 0.2979], ["Be", 0.8132, 0.5369, 0.3855], ["O", 0.236, 0.4031, 0.321], ["Hf", 0.5205, 0.5979, 0.7999], ["O", 0.8723, 0.0976, 0.8731], ["O", 0.8773, 0.6098, 0.7734], ["O", 0.6429, 0.941, 0.8203], ["O", 0.3388, 0.9749, 0.2361], ["O", 0.4628, 0.7759, 0.1539], ["O", 0.4884, 0.3689, 0.0553], ["Hf", 0.4065, 0.2975, 0.9203], ["Be", 0.2894, 0.7493, 0.9213], ["O", 0.7003, 0.1038, 0.0639], ["Be", 0.1897, 0.2689, 0.2765], ["Be", 0.9424, 0.1891, 0.9634], ["Hf", 0.1547, 0.062, 0.832], ["O", 0.8398, 0.5395, 0.5407], ["O", 0.4916, 0.3967, 0.3335], ["O", 0.3391, 0.339, 0.5125], ["O", 0.0499, 0.1338, 0.6959], ["O", 0.4638, 0.4136, 0.7861], ["O", 0.5256, 0.1362, 0.2262], ["Be", 0.6241, 0.2232, 0.2676], ["O", 0.0567, 0.3806, 0.528], ["O", 0.6793, 0.1564, 0.6558], ["O", 0.0766, 0.2018, 0.9239], ["O", 0.3479, 0.9561, 0.491], ["O", 0.098, 0.0572, 0.4751], ["O", 0.2429, 0.371, 0.9388], ["Be", 0.9885, 0.1186, 0.4096], ["O", 0.4458, 0.716, 0.6739], ["O", 0.6769, 0.2231, 0.3974], ["O", 0.378, 0.8502, 0.8682], ["Be", 0.9816, 0.3166, 0.42], ["Be", 0.6802, 0.9981, 0.6617], ["O", 0.4844, 0.148, 0.5279], ["O", 0.8718, 0.056, 0.3427], ["Be", 0.4216, 0.9105, 0.1467], ["O", 0.318, 0.1229, 0.8941], ["O", 0.1632, 0.7109, 0.8483], ["O", 0.6191, 0.6086, 0.1634], ["O", 0.8603, 0.3027, 0.9947], ["Hf", 0.8613, 0.4523, 0.8857], ["Be", 0.6115, 0.204, 0.5324], ["Be", 0.7943, 0.2178, 0.0977], ["O", 0.3622, 0.6107, 0.9018], ["Be", 0.9306, 0.0111, 0.2255], ["Be", 0.5797, 0.7407, 0.0794], ["Be", 0.6856, 0.8155, 0.8751], ["Be", 0.2217, 0.5079, 0.2276], ["O", 0.5572, 0.7208, 0.4508], ["O", 0.487, 0.9923, 0.0474], ["O", 0.0754, 0.5886, 0.4227], ["Hf", 0.2196, 0.47, 0.5068], ["Be", 0.8582, 0.8561, 0.6356], ["O", 0.1979, 0.9306, 0.7018], ["O", 0.0839, 0.0157, 0.2227], ["Be", 0.0359, 0.5705, 0.0639], ["O", 0.6165, 0.3575, 0.56], ["O", 0.6007, 0.7056, 0.9199], ["Hf", 0.9835, 0.7402, 0.8494], ["Hf", 0.634, 0.3274, 0.7417], ["O", 0.1599, 0.247, 0.1374], ["Be", 0.3031, 0.9985, 0.6252], ["Hf", 0.4978, 0.5891, 0.3251], ["O", 0.1471, 0.7917, 0.2837], ["O", 0.7097, 0.3032, 0.1795], ["Hf", 0.6495, 0.4447, 0.0828], ["Be", 0.646, 0.8057, 0.5292], ["O", 0.8974, 0.2058, 0.4984], ["O", 0.2672, 0.1395, 0.6309], ["Be", 0.1553, 0.2783, 0.0065], ["Hf", 0.8181, 0.7076, 0.1333], ["Hf", 0.2078, 0.5307, 0.8478], ["O", 0.047, 0.2291, 0.3237], ["O", 0.917, 0.4355, 0.3628], ["O", 0.9851, 0.8224, 0.6864], ["O", 0.2497, 0.7694, 0.0595], ["O", 0.8264, 0.8212, 0.9047], ["O", 0.6696, 0.4438, 0.8963]]}, "run_times": ["r²SCAN and HSE06 on the channel's crystal in our DFT code (4 atoms): 11 s on 16 vCPUs (Intel Xeon).", "melt, quench and vibrations of the glass with PET-MAD, 6 runs (124 atoms): 1,548 to 3,564 s each on 4 vCPUs (AMD EPYC, Intel Xeon).", "r²SCAN relaxation of the glass in our DFT code, 6 runs (124 atoms): 141 to 421 s each on 16 vCPUs (AMD EPYC, Intel Xeon).", "levels of the glass in our DFT code, once with HSE06 and twice with dielectric-dependent PBE0, 6 runs (124 atoms): 295 to 444 s each on 16 vCPUs (AMD EPYC).", "melt and quench of the insulator on the channel with PET-MAD, 10 runs (308 atoms): 1,004 to 3,912 s each on 16 vCPUs (AMD EPYC, Intel Xeon).", "r²SCAN relaxation of the stack in our DFT code, 10 runs (398 atoms): 371 to 1,036 s each on 16 vCPUs (AMD EPYC, Intel Xeon)."]}